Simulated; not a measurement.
{"series": "HfO2 with 1 uncompensated anion vacancy, in a cell of 32 formula units, as a (111) film", "what_changes": "the strain", "about": "These values are gathered from the members' own records, and the series may have further members that aren't given here. A pair of members is compared in the methods that have both. The methods disagree on it if two put it in opposite orders, each by more than any stated margin, and it's otherwise too close to tell if one is within that margin. Signs are counted likewise. A percentage is null where the mean size is within the margin. Agreement between methods doesn't show that they're right.", "quantities": [{"quantity": "the monoclinic (P2₁/c) phase's energy over that of the polar phase in the film's named orientation, in meV per formula unit"}, {"quantity": "the tetragonal (P4₂/nmc) phase's energy over that of the polar phase in the film's named orientation, in meV per formula unit"}, {"quantity": "the best-oriented polar phase's energy over that of the polar phase in the film's named orientation, in meV per formula unit"}, {"quantity": "the polar phase's gap, in eV", "methods_and_checks": ["DFT, from structures that the learned potential PET-MAD proposed. Each semilocal functional has its own relaxations, and any other method is a single point on those of r²SCAN+rVV10. A film is a bulk cell, strained from its own composition's stress-free polar phase. The gap counts a defect's level. The nearest checks against measurements follow. The HSE06 gap, against a film of Hf0.5Zr0.5O2: 6% too high on 1 value (mark 10%). This met our marks."], "agreement": {"margin": 0.03, "all methods": {"on_each_pair's_order": {"agree": 3, "disagree": 0}}}}, {"quantity": "the barrier to uniform reversal by the tetragonal structure, in meV per formula unit"}, {"quantity": "the barrier to uniform reversal across the cation planes, in meV per formula unit"}, {"quantity": "the barrier on the lowest free path found, in meV per formula unit"}, {"quantity": "the polarisation that reverses by the tetragonal structure, in μC/cm²", "methods_and_checks": ["DFT, from structures that the learned potential PET-MAD proposed. Each semilocal functional has its own relaxations, and any other method is a single point on those of r²SCAN+rVV10. A film is a bulk cell, strained from its own composition's stress-free polar phase. The nearest checks against measurements follow, for r²SCAN+rVV10. The polarisation by the tetragonal route, against spontaneous ones inferred from Y-doped HfO2 films: 12% off on 3 values (mark 20%). This met our marks. That polarisation, against √3 times the remanent one of (111) HfO2 films with Ce, Y or Zr: 2.1 times as large on 5 values (mark 20%); the changes are 46% off; 2 of 2 go the right way. This missed our marks. A remanent value counts only the part of a film that is polar and switches."], "agreement": {"margin": 0.3, "all methods": {"on_each_pair's_order": {"agree": 3, "disagree": 0}}}}, {"quantity": "the polarisation that reverses across the cation planes, in μC/cm²", "methods_and_checks": ["DFT, from structures that the learned potential PET-MAD proposed. Each semilocal functional has its own relaxations, and any other method is a single point on those of r²SCAN+rVV10. A film is a bulk cell, strained from its own composition's stress-free polar phase. The nearest checks against measurements follow, for r²SCAN+rVV10. The polarisation by the tetragonal route, against spontaneous ones inferred from Y-doped HfO2 films: 12% off on 3 values (mark 20%). This met our marks. That polarisation, against √3 times the remanent one of (111) HfO2 films with Ce, Y or Zr: 2.1 times as large on 5 values (mark 20%); the changes are 46% off; 2 of 2 go the right way. This missed our marks. A remanent value counts only the part of a film that is polar and switches."], "agreement": {"margin": 0.3, "all methods": {"on_each_pair's_order": {"agree": 3, "disagree": 0}}}}]}